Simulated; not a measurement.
{"formula": "Sr3Au5", "space_group": "Cmcm", "property": "electric field gradients and quadrupole couplings", "method": {"name": "r²SCAN", "program": "dft", "known_error": "These runs use's own PAW data, which differ from the ground state's."}, "notes": ["The gradients are for atoms at rest. Vzz is the tensor's principal value of largest size. A coupling is the size of eQVzz/h, for the isotope's tabulated quadrupole moment Q (Stone, IAEA, INDC(NDS)-0833, 2021). A site's number counts its element's sites in the structure's order.", "Spin–orbit coupling is left out, which can move the gradients at and beside Au. In our tests it moved some heavy elements' by next to nothing, and Bi's in Bi₂Se₃ by over half."], "caution": "Some of these results are doubtful; see the notes after them.", "values": {"sites": {"Sr1": {"Vzz_1e21_V_per_m2": -2.23, "asymmetry": 0.61, "isotope": "87Sr", "quadrupole_coupling_size_MHz": 16.5, "highest_NQR_line_MHz": 2.66}, "Sr2": {"Vzz_1e21_V_per_m2": 2.22, "asymmetry": 0.57, "isotope": "87Sr", "quadrupole_coupling_size_MHz": 16.4, "highest_NQR_line_MHz": 2.66}, "Au1": {"Vzz_1e21_V_per_m2": -15.0, "asymmetry": 0.95, "Vzz_axis": "along c", "isotope": "197Au", "quadrupole_coupling_size_MHz": 199, "highest_NQR_line_MHz": 113}, "Au2": {"Vzz_1e21_V_per_m2": 22.9, "asymmetry": 0.43, "Vzz_axis": "at 83° to its shortest bond (to Au)", "isotope": "197Au", "quadrupole_coupling_size_MHz": 303, "highest_NQR_line_MHz": 156}, "Au3": {"Vzz_1e21_V_per_m2": 21.1, "asymmetry": 0.06, "Vzz_axis": "at 86° to its shortest bond (to Au)", "isotope": "197Au", "quadrupole_coupling_size_MHz": 279, "highest_NQR_line_MHz": 139}}}, "structure": {"cell": {"a": 4.613, "b": 11.314, "c": 16.134}, "sites": [["Sr", "4c", 0, 0.1297, 0.25], ["Sr", "8f", 0, 0.4011, 0.0974], ["Au", "4c", 0, 0.8485, 0.25], ["Au", "8f", 0, 0.1057, 0.0433], ["Au", "8f", 0, 0.301, 0.6118]], "relaxed_in": "r²SCAN", "starting_structure": "a guess, made by putting other elements into another crystal's structure, and relaxing or resizing it with learned potentials"}, "ground_state": {"method": "r²SCAN", "program": "dft", "energy_above_hull_meV_per_atom": 3, "magnetic_order": "none"}, "notes_on_the_results": {"notes": ["By Löwdin's projections in the DFT code, Au1's d orbitals hold 9.73 electrons, and dxy + dx²−y² − (dxz + dyz)/2 − dz² is 0.00, with z along the axis of Vzz; Au2's d orbitals hold 9.74 electrons, and dxy + dx²−y² − (dxz + dyz)/2 − dz² is −0.01, with z along the axis of Vzz; Au3's d orbitals hold 9.73 electrons, and dxy + dx²−y² − (dxz + dyz)/2 − dz² is −0.01, with z along the axis of Vzz. These counts move charge from anions to cations, so they compare only between sites with like neighbours, and to about 0.03 electron. A positive imbalance makes Vzz more positive, but uneven p orbitals, which aren't counted, often outweigh it.", "The gradient at Au1, Au2 and Au3 is less sure than the known error says. Those of linear gold(I) were 11 to 38% too small, and those of square-planar gold(III) up to 1.9 mm/s off, most of all where the measured one is near zero.", "At Sr1 and Sr2, a coarser mesh of k-points may change the gradient by up to a quarter, or by 0.04 × 10²¹ V/m² where it is small.", "Where the asymmetry is near 1, Vzz's sign and axis say little."]}, "run_times": {"this_property": ["r²SCAN single point with electric field gradients (16 atoms, 480 k-points): 4.4 min on 4 vCPUs (Intel Xeon).", "r²SCAN single point with electric field gradients on a coarser k-mesh as a check (16 atoms, 288 k-points): 3.1 min on 4 vCPUs (Intel Xeon).", "r²SCAN single point (16 atoms, 288 k-points): 16 s on 16 vCPUs (AMD EPYC).", "Together these used 34 vCPU-minutes."]}}